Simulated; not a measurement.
{"property": "capture of carriers at a defect's level", "host": "β-Ga₂O₃", "formula": "Ga2O3", "space_group": "C2/m", "defect": "C on a site of O", "symbol": "C_O", "level": "(+3/+2)", "lies_on": "site 1 of O's 3 kinds (3 Ga at a mean 1.91 Å in the crystal)", "method": "Every value is calculated by DFT, and not measured, in our plane-wave PAW DFT code. Each is under its method's name: the screened hybrid HSE06; DD-r²SCAN, which is r²SCAN with a share of 1/ε∞ = 0.265 of unscreened exact exchange; the middle-range hybrid HISS; or plain r²SCAN, whose gap is too narrow. The cell has 170 sites, on r²SCAN's lattice, with one mean-value k-point and smooth cutoffs centred on 510 eV (HSE06 and HISS) and 540 eV (DD-r²SCAN and r²SCAN). Each charge's start came from a search of many sites, shapes and spins in r²SCAN and HSE06, on an earlier build. HSE06 relaxed those starts. To find two states that a downhill path joins, one charge's structure is then given the other charge and relaxed. Each method relaxed both states at those spins, and followed each along the line through the minima, with closed shells kept unpolarised. Lower electronic states were searched for at both minima's structures, and not at the other points. The points take a looser SCF tolerance than the default, which moved a test's energy by under 0.2 meV. Where the carrier leaves its orbital on the defect, the difference of the two curves is extended as a straight line. Levels have Kumagai and Oba's correction (Phys. Rev. B 89, 195205), and count from that method's own band edges. The ions beyond the cell are added, as a second vibration that a point charge displaces, to the relaxation energies, Huang–Rhys factors, light, barriers and cross-sections. Cross-sections follow Alkauskas, Yan and Van de Walle (Phys. Rev. B 90, 075202), on each method's anharmonic curves. All take HSE06's electron–phonon coupling with the bands within 26 meV of the edge, uncorrected for the cell's charge, and a point charge's Sommerfeld factor at HSE06's harmonic mean mass. That analysis is by our own code. There is no spin–orbit coupling, dispersion term, vibrational entropy or narrowing of the gap by vibrations.", "lab_check": {"result": "This kind missed most of the marks that were set before it was compared with measurements. Only its levels passed. The figures are HSE06's, mostly for Si, Ge and GaN, and no gate oxide or silicon nitride was checked.", "levels": "Passed in HSE06 and DD-r²SCAN, and missed in the other two. 55 of 57 were found, and missed by 0.13 eV on average (10% of the gap), and by up to 0.67. DD-r²SCAN's missed by 0.13, HISS's by 0.18 and r²SCAN's by 0.28. Differences within a host missed by 0.14 eV, which is 90% of their mean size, though those over 0.2 eV had the right sign in 93% of pairs. The only three in oxides (Ga₂O₃ and ZnO) were all about 0.4 eV too shallow (34 to 71% of their depth). HSE06's gaps of GaN and AlN are 8% too narrow, and the other hybrids' 5 to 16% too wide. Oxides' gaps may be further off.", "relaxation_energies": "Missed. 20 were too large by 0.17 eV on average (53% of the measured mean), as an offset and not a factor, and the other hybrids' were larger still. In GaN about 0.07 eV of that comes from how the measured ones are defined. Changes within a host were good to 28%, and those over 0.1 eV had the right sign in 96% of pairs. Ten phonon energies were 37% too low, largely as they leave out the ions beyond the cell.", "light": "Missed. All 16 energies were too low, by 0.45 eV on average (17%; DD-r²SCAN's missed by 12% and HISS's by 11%) and by up to 1.3 in ZnO, though changes over 0.2 eV within a host all had the right sign. Ten widths in GaN were within 11% on average, but their order was unreliable.", "cross_sections": "Missed badly. 30 of 44 got a value. The 16 that release under three times their relaxation energy were off by a median factor of 10, and by up to 10⁵. The other 14 were off by a median factor of about 6,000, and by up to 10¹⁰ or more, nearly all too low, as were all 7 at attractive centres.", "barriers": "Missed. The cross-sections' own had a value for only 11, which missed by 0.02 eV on average, or as much as their size. Of the 16 classical barriers on the curves, 8 were under 0.1 eV, and the rest were 0.12 to 2.3 eV. So a high barrier or a small cross-section here doesn't show that the real capture is slow."}, "known_error": "A random sample, of 69 levels of 25 defects, was repeated in HSE06 in a cell about twice as large, at one k-point. In gaps over 2 eV the levels moved by 0.3% of the gap on average, the relaxation energies by 1.5% of their mean and the barriers by 5% of theirs. In narrower gaps those were 1.3%, 7% and 27%, the last mostly in a few cases. Cross-sections typically moved under twofold, but at worst by over 10⁵ (in Ge). By the later, fuller set of those repeats, about one in nine distances between the minima, and one in seven Huang–Rhys factors, moved by 10% or more. Searching 26 crossings in all coordinates changed their barriers by about 20% of their mean, and lowered 5 by over 0.1 eV. In a small cell, VASP's HSE06 repeated 172 sums of the two relaxation energies to 0.3% of their mean in the wider gaps, and to 0.5% in the narrower. In one more it ended in another electronic state, and was 55% higher. A barrier that rests on an extended curve is rough. Searching 61 defects again, with three times the random moves, found a lower state at 7 of their 183 stable charges (4%).", "definitions": "Q is the mass-weighted distance along the straight line from the higher charge's minimum (x = 0) to the lower's (x = 1). A charge's relaxation energy is its energy at the other's structure above its own minimum. Its phonon energy is from the cell's curvature along Q about that minimum, and its Huang–Rhys factor counts the phonons in its relaxation. A barrier on the curves is the least classical energy at which the two states meet, with the carrier at its band's edge. Tunnelling or a crossing off the line can make a real activation energy far lower, and a repulsive centre's field adds to it. Marcus's is (released − λ)²/4λ, for the mean relaxation energy λ, where the two are within twofold. A capture is inverted if it releases more than the final charge's relaxation energy. Light's energies are vertical ones, between the level and that band's edge. They're given where they lie in the gap and both charges keep the carrier on the defect, and don't show that it glows. A width is at half height, for a Gaussian. It takes one vibration along the line for all those in the cell, and so is narrower than they would give wherever soft and stiff ones both take part. A cross-section is for direct capture by many phonons alone, into one final structure, and is the coefficient over √(3kT/m), with the density-of-states mass. It leaves out capture through excited or hydrogen-like states, other vibrations, Auger capture and light, so a real one can be far larger. The carrier is taken to be in its band, though many oxides trap holes by themselves. A host's atom between the sites, with an empty site beside it, has sometimes just swung aside by about 1 Å, with its bonds whole. A small v is a vacancy.", "notes_with_values_in_HSE06_unless_they_name_another_method": ["In this host HSE06 traps a hole with no defect, about 0.24 eV from its band's edge. So a defect binds one only by as much as its level is deeper than that.", "Some of these results are doubtful; see the notes after them."], "band_gap_eV": {"HSE06": 4.21, "DD-r²SCAN": 5.54, "HISS": 5.39, "r²SCAN": 3.02}, "level_above_valence_band_eV": {"HSE06": 2.48, "DD-r²SCAN": 3.35, "HISS": 3.22, "r²SCAN": 1.63}, "distance_between_the_minima_u½Å": {"HSE06": 4.24, "DD-r²SCAN": 4.31, "HISS": 4.6, "r²SCAN": 4.17}, "longest_move_of_an_atom_Å": {"HSE06": 0.33, "DD-r²SCAN": 0.34, "HISS": 0.36, "r²SCAN": 0.32}, "part_of_each_relaxation_energy_from_ions_beyond_the_cell_eV": 0.3, "states": [{"charge": 3, "net_spin_μB": 1, "structure_in_HSE06": "One C lies between the sites, with 2 O at 1.37 to 1.40 Å and 1 Ga at 2.01 Å. A 3-fold site of O is empty, 1.55 Å from the C. Of the host's other atoms, these have drawn apart: O–Ga from 1.94 to 2.57 Å and Ga–O from 1.94 to 2.95 Å.", "relaxation_energy_eV": {"HSE06": 1.53, "DD-r²SCAN": 1.68, "HISS": 1.73, "r²SCAN": 1.45}, "phonon_energy_meV": {"HSE06": 23, "DD-r²SCAN": 24, "HISS": 24, "r²SCAN": 23}, "Huang_Rhys_factor": {"HSE06": 57.0, "DD-r²SCAN": 61.0, "HISS": 64.0, "r²SCAN": 54.0}}, {"charge": 2, "net_spin_μB": 0, "structure_in_HSE06": "One C lies between the sites, with 2 O at 1.44 to 1.48 Å and 2 Ga at 2.00 to 2.01 Å. A 3-fold site of O is empty, 1.44 Å from the C. Of the host's other atoms, these have drawn apart: O–Ga from 1.94 to 2.81 Å and Ga–O from 1.94 to 2.66 Å.", "relaxation_energy_eV": {"HSE06": 1.67, "DD-r²SCAN": 1.81, "HISS": 1.94, "r²SCAN": 1.49}, "phonon_energy_meV": {"HSE06": 35, "DD-r²SCAN": 36, "HISS": 36, "r²SCAN": 34}, "Huang_Rhys_factor": {"HSE06": 43.0, "DD-r²SCAN": 46.0, "HISS": 49.0, "r²SCAN": 39.0}}], "electron_capture": {"reaction": "C_O(+3) + e⁻ → C_O(+2)", "centre": "attractive", "energy_released_eV": {"HSE06": 1.73, "DD-r²SCAN": 2.19, "HISS": 2.17, "r²SCAN": 1.39}, "barrier_rests_on_an_extended_curve_in": "HSE06", "barrier_on_the_curves_eV": {"HSE06": 0.0, "DD-r²SCAN": 0.04, "HISS": 0.01, "r²SCAN": 0.0}, "Marcus's_barrier_eV": {"HSE06": 0.0, "DD-r²SCAN": 0.03, "HISS": 0.02, "r²SCAN": 0.0}, "emitted_light_eV": {"HSE06": 0.06, "DD-r²SCAN": 0.39, "HISS": 0.24}, "absorbed_light_that_frees_the_carrier_eV": {"HSE06": 3.27, "DD-r²SCAN": 3.88, "HISS": 3.9, "r²SCAN": 2.84}, "doubts_on_the_cross_section": "A value over 1.6e-13 cm² passes what s-wave scattering allows at 300 K, so it only shows that the capture is very fast.", "direct_multiphonon_cross_section_at_300_K_cm²": {"HSE06": 1e-12, "DD-r²SCAN": 3.4e-13, "HISS": 8e-13, "r²SCAN": 9.9e-13}, "its_range_among_the_hybrids_in_decades": 0.5, "in_HSE06": {"coupling_eV_per_u½Å": 0.045, "coupling_taken_at": "C_O(+2)", "Sommerfeld_factor_at_300_K": 23.0, "coefficient_at_300_K_cm³_per_s": 2.3e-05, "cross_section_cm²": {"150 K": 2.3e-12, "450 K": 5.9e-13}, "its_activation_energy_near_300_K_eV": -0.03}}, "hole_capture": {"reaction": "C_O(+2) + h⁺ → C_O(+3)", "centre": "repulsive", "energy_released_eV": {"HSE06": 2.48, "DD-r²SCAN": 3.35, "HISS": 3.22, "r²SCAN": 1.63}, "barrier_on_the_curves_eV": {"r²SCAN": 0.01}, "Marcus's_barrier_eV": {"HSE06": 0.12, "DD-r²SCAN": 0.37, "HISS": 0.26, "r²SCAN": 0.0}, "emitted_light_eV": {"HSE06": 0.94, "DD-r²SCAN": 1.66, "HISS": 1.49, "r²SCAN": 0.18}, "its_width_at_0_K_eV": {"HSE06": 0.53, "DD-r²SCAN": 0.55, "HISS": 0.55}, "absorbed_light_that_frees_the_carrier_eV": {"HSE06": 4.15, "DD-r²SCAN": 5.15, "HISS": 5.16}, "doubts_on_the_cross_section": "A point charge overstates the repulsion of so heavy or weakly screened a carrier.", "direct_multiphonon_cross_section_at_300_K_cm²": {"HSE06": "under 1e-24", "DD-r²SCAN": "under 1e-24", "HISS": "under 1e-24", "r²SCAN": 1.9e-22}, "in_HSE06": {"coupling_eV_per_u½Å": 0.033, "coupling_taken_at": "C_O(+3)", "Sommerfeld_factor_at_300_K": 2.8e-09}}, "agreement_between_methods": {"the_level_lies": {"in the gap's upper half": "HSE06, DD-r²SCAN, HISS and r²SCAN"}, "the_lower_barrier_on_the_curves_is": {"the electron's": "HSE06, DD-r²SCAN and HISS", "neither, within 0.05 eV or both too high": "r²SCAN"}, "the_electron's_capture_is": {"inverted": "HSE06, DD-r²SCAN and HISS", "not inverted": "r²SCAN"}, "the_hole's_capture_is": {"inverted": "HSE06, DD-r²SCAN, HISS and r²SCAN"}, "range_of_λ_among_the_hybrids_as_percent_of_its_mean": 13}, "atoms_in_HSE06": {"orbital_that_takes_the_carrier": "By Löwdin's projections at x = 0.5 and one k-point, which can make like atoms differ, it has 46% on C1 (mostly p), 11% on O2 (mostly p), 10% on Ga2 (mostly p) and 6% on O1 (mostly p), and 1% on the half of the atoms that is furthest from the defect.", "bonds_and_near_distances_that_change_most_Å_from_+3_to_+2": ["Ga2–C1 2.474 → 2.002", "Ga2–O2 2.038 → 2.243", "Ga4–O2 1.950 → 1.829", "Ga5–O3 2.070 → 1.965", "Ga2–O3 1.993 → 2.081", "Ga2–O4 1.892 → 1.976"], "columns": "atom | place at x = 0, in Å from the defect's middle | move to x = 1, in Å | moments at x = 0 and 1, in μB | Bader charges likewise", "nearest_atoms": ["C1 | 0.37 0.59 -0.34 | -0.21 0.09 0.23 | 0.51 0.00 | 0.61 0.16", "O1 | 1.70 0.69 -0.61 | -0.15 -0.07 0.18 | 0.10 0.00 | -1.28 -1.25", "O2 | -0.15 1.82 0.05 | -0.05 0.29 -0.14 | 0.12 0.00 | -1.26 -1.20", "Ga1 | -0.79 -0.49 -1.58 | -0.03 0.10 0.08 | 0.04 0.00 | 1.83 1.76", "Ga2 | -0.81 0.99 1.79 | 0.11 -0.16 -0.10 | 0.05 0.00 | 2.01 1.85", "Ga3 | -0.77 -2.29 1.71 | 0.00 0.01 0.03 | 0.01 0.00 | 2.01 2.00", "Ga4 | -0.92 2.42 -1.64 | -0.02 0.06 -0.08 | 0.03 0.00 | 1.98 1.98", "O3 | 1.12 0.94 2.27 | 0.12 0.00 0.15 | 0.02 0.00 | -1.34 -1.35", "O4 | -0.93 2.52 2.90 | 0.04 -0.09 -0.07 | 0.00 0.00 | -1.34 -1.34", "Ga5 | 1.04 2.48 3.65 | 0.00 -0.03 0.01 | 0.00 0.00 | 2.05 2.05"]}, "curves_in_HSE06": {"columns": "x | Q in u½Å | the cell's energy in eV above its own minimum, of C_O(+3) | of C_O(+2). Brackets mark a point that the curve leaves out, as one charge's electrons are changing their state there or before it, and a dash one that wasn't obtained.", "points": ["-1.28 | -5.44 | 2.614 | (4.640)", "-0.98 | -4.16 | 1.425 | (3.445)", "-0.69 | -2.90 | 0.639 | (2.606)", "-0.36 | -1.52 | 0.158 | (1.961)", "0.00 | 0.00 | 0.000 | 1.375", "0.25 | 1.06 | 0.068 | 0.933", "0.50 | 2.12 | 0.277 | 0.491", "0.75 | 3.18 | 0.651 | 0.143", "1.00 | 4.24 | 1.236 | 0.000", "1.26 | 5.33 | 2.121 | 0.195", "1.44 | 6.11 | 2.987 | 0.627", "1.64 | 6.95 | 4.168 | 1.428", "1.83 | 7.77 | (5.621) | 2.632"]}, "host_crystal": {"primitive_cell_Å": ["0.0000 3.0398 0.0000", "-1.3888 0.0000 5.6410", "6.1283 -1.5199 0.0022"], "supercell_matrix": [[-2, -2, -1], [-4, 1, 0], [1, -1, -2]], "nearest_image_Å": 12.6, "means_over_directions_in_r²SCAN": {"optical_permittivity": 3.78, "static_permittivity": 11.0, "mean_longitudinal_optical_phonon_meV": 80}, "masses_of_one_band_and_valley_in_HSE06": {"electron": {"density_of_states": 0.27, "harmonic_mean": 0.27}, "hole": {"density_of_states": 3.7, "harmonic_mean": 3.6}}}, "notes_on_the_results": {"notes_with_values_in_HSE06_unless_they_name_another_method": ["In C_O(+3), C has left its site.", "C_O(+3) is never the lowest charge (a negative U), by at least 0.15 eV: +4 and 0 are equal at 2.31 eV from the valence band's edge, though their lowest states and its own aren't all on one kind of site.", "This C_O(+2) lies 0.26 eV above the lowest that was found at that charge, and so is metastable. The level between the two charges' lowest states is at 2.21 eV from the valence band's edge.", "In C_O(+2), C has left its site.", "C_O(+2) is never the lowest charge (a negative U), by at least 0.06 eV: +4 and 0 are equal at 2.31 eV from the valence band's edge, though their lowest states and its own aren't all on one kind of site.", "At the other charge's structure C_O(+2) has a lower electronic state than the one whose values are given: by 0.08 eV in r²SCAN (net spin 0 μB)."]}, "run_times": ["HSE06 relaxation and search for lower electronic states in our DFT code, 4 runs (170 atoms): 22 to 29 s each on one H100.", "HSE06 in our DFT code: both charges' relaxations, the points of both curves, and the searches for lower electronic states (170 atoms): 224 s on one H100.", "HSE06 relaxation of the perfect supercell, and band edges in the primitive cell, in our DFT code (170 atoms): 19 s on one H200.", "HSE06 electron–phonon couplings with the band edges in our DFT code (170 atoms): 166 s on one H100.", "DD-r²SCAN in our DFT code: both charges' relaxations, the points of both curves, and the searches for lower electronic states (170 atoms): 252 s on one H100.", "DD-r²SCAN relaxation of the perfect supercell, and band edges in the primitive cell, in our DFT code (170 atoms): 17 s on one H200.", "HISS in our DFT code: both charges' relaxations, the points of both curves, and the searches for lower electronic states (170 atoms): 399 s on one H100.", "HISS relaxation of the perfect supercell, and band edges in the primitive cell, in our DFT code (170 atoms): 51 s on one H200.", "r²SCAN in our DFT code: both charges' relaxations, the points of both curves, and the searches for lower electronic states (170 atoms): 886 s on 32 vCPUs (AMD EPYC 9755).", "r²SCAN relaxation of the perfect supercell, and band edges in the primitive cell, in our DFT code (170 atoms): 20 s on 32 vCPUs (AMD EPYC)."]}